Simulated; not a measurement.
{"formula": "NaSnBrF2", "space_group": "P2_1/m", "property": "relaxed structure and formation energy", "method": {"name": "r²SCAN", "program": "dft", "known_error": "On oxides and halides in our tests, it missed measured formation enthalpies by 0.07 eV per atom and volumes by 1% on average. Its competing phases and elements may have used any of our builds. Put on one zero, their energies agreed within 0.13 meV per atom in nine of ten, but about one magnetic run in fifty ended in another state."}, "notes": ["A learned potential took the relaxation's first steps, and DFT finished it. No distortion of lower symmetry was looked for, except any that an order of spins or orbitals brings, so the crystal may be unstable against one.", "The values with spin–orbit coupling rest on a further run, with no atom moved. All the others leave it out.", "The hull is built from a list of measured and predicted phases of these elements, in the same method. Most of those were relaxed by a learned potential and then loosely by DFT, which in a few left the potential's cell as it was.", "A label such as F1 counts that element's sites, in the structure's order.", "The formation energy is relative to bcc Na, grey Sn, solid Br₂ and F₂ molecules.", "Our list of phases has no other structure of this formula, so none was compared.", "The gap of a halide in r²SCAN is typically 25 to 35% too narrow, by our tests."], "structure": {"cell": {"a": 6.611, "b": 4.003, "c": 7.992, "beta": 101.88}, "sites": [["Na", "2e", 0.171, 0.25, 0.4152], ["Sn", "2e", 0.2061, 0.25, 0.8886], ["Br", "2e", 0.5822, 0.25, 0.3166], ["F", "2e", 0.9767, 0.25, 0.1105], ["F", "2e", 0.9994, 0.25, 0.6531]], "relaxed_in": "r²SCAN", "before_relaxation": {"source": "a calculated one from the Alexandria database", "space_group": "P2_1/m", "cell": {"a": 6.72, "b": 4.116, "c": 8.048, "beta": 102.08}, "sites": [["Na", "2e", 0.1716, 0.25, 0.4161], ["Sn", "2e", 0.202, 0.25, 0.8889], ["Br", "2e", 0.5694, 0.25, 0.3004], ["F", "2e", 0.9783, 0.25, 0.1101], ["F", "2e", 0.9957, 0.25, 0.6469]]}}, "values": {"formation_energy_eV_per_atom": -2.176, "energy_above_hull_meV_per_atom": 11, "cohesive_energy_eV_per_atom": 3.66, "band_gap_eV": 3.59, "gap_is_direct": false, "least_direct_gap_eV": 3.67, "density_g_per_cm3": 4.17, "volume_Å3_per_atom": 20.7, "magnetic_order": "none", "formation_energy_with_spin_orbit_eV_per_atom": -2.169, "band_gap_with_spin_orbit_eV": 3.54, "least_direct_gap_with_spin_orbit_eV": 3.62, "dimensions_of_bonding": 3, "is_polar": false, "nearest_neighbours_Å": {"Sn–F": 2.09, "Na–F": 2.31, "Na–Br": 2.98}, "neighbours": {"Na": "4 F (2 at 2.31, 1 at 2.41 and 1 at 2.51 Å) and 3 Br (1 at 2.98 and 2 at 3.13 Å)", "Sn": "4 F (1 at 2.09, 2 at 2.34 and 1 at 2.56 Å) and 2 Br at 3.10 Å", "Br": "3 Na (1 at 2.98 and 2 at 3.13 Å) and 2 Sn at 3.10 Å", "F1": "3 Sn (2 at 2.34 and 1 at 2.56 Å) and 1 Na at 2.51 Å", "F2": "1 Sn at 2.09 Å and 3 Na (2 at 2.31 and 1 at 2.41 Å)"}, "shortest_distances_of_other_pairs_Å": {"Na–Na": 3.49, "Na–Sn": 3.69}, "lowest_mixture_of_other_formulas": [{"formula": "NaSn2F5", "space_group": "P4_2/nbc", "share_of_atoms": 0.533, "formation_energy_eV_per_atom": -2.584, "structure_is_from": "the Materials Project"}, {"formula": "NaBr", "space_group": "Fm-3m", "share_of_atoms": 0.267, "formation_energy_eV_per_atom": -1.807, "structure_is_from": "the Materials Project"}, {"formula": "SnBrF", "space_group": "Pnma", "share_of_atoms": 0.2, "formation_energy_eV_per_atom": -1.636, "structure_is_by_analogy": true}], "energy_above_that_mixture_meV_per_atom": 11}, "notes_on_the_results": {"notes": ["Through its 3 Br and 4 F, Na shares a face with 1 Sn, edges with 6 Na and 2 Sn, and corners with 5 Sn. Through its 2 Br and 4 F, Sn shares a face with 1 Na, edges with 2 Na and 4 Sn, and corners with 5 Na.", "No moments survive from a start with parallel spins.", "The band gap is indirect, from a point near k = (0.32, 0, 0.36) to a point near k = (0.48, 0.4, −0.49). The least direct gap lies at a point near k = (0.22, 0, 0.35). Here k is in the reciprocal axes of the conventional cell."]}, "run_times": {"relaxation_and_ground_state": ["The learned potential PET-MAD, first guess at the structure, which DFT may not use (10 atoms): 11 s on 4 vCPUs (AMD EPYC).", "r²SCAN single point, 2 runs (10 atoms): 12 s (48 k-points, spin-polarised) and 13 s (32 k-points) on 4 vCPUs (Intel Xeon).", "r²SCAN relaxation (10 atoms, 48 k-points, 10 steps): 36 s on 4 vCPUs (Intel Xeon).", "r²SCAN relaxation (10 atoms, 180 k-points, 2 steps): 5 s on 16 vCPUs (Intel Xeon).", "r²SCAN single point with band energies (10 atoms, 48 k-points, bands at 119 k-points): 7 s on 16 vCPUs (Intel Xeon).", "r²SCAN single point with band energies, 2 runs (10 atoms, 48 k-points): 19 s (bands at 45 k-points) and 25 s (bands at 64 k-points) on 4 vCPUs (Intel Xeon).", "r²SCAN+SOC single point with band energies (10 atoms, 32 k-points, bands at 15 k-points): 12 s on 16 vCPUs (Intel Xeon).", "Together these used 14 vCPU-minutes."]}}